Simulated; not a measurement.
{"film": "amorphous As₂Se₃", "gas": "H₂O", "method": "Plane-wave PAW DFT in VASP 6.6.1, at Γ, in fixed periodic cells with one neutral molecule or atom of the gas. The learned potential PET-MAD-S 1.6, with D3, proposed the sites and paths, and chose the optimiser's steps. Any structure here was then relaxed on r²SCAN+rVV10's own forces, with a cutoff of 400 eV and VASP's standard PAW datasets for most non-metals. Those settings also gave the vibrations, and leave multiple bonds such as N₂'s about 1% too long. Energies are single points at those structures, with more accurate datasets and a cutoff of 600 eV, in r²SCAN+rVV10, rev-vdW-DF2, PBE0-D3(BJ) and r²SCAN. The last lacks long-range dispersion, and any of them may prefer another site or path than the first's. Spin is assumed to be absent. Energies have no zero-point or thermal term, unless they say so.", "cells": "The film is modelled by 6 periodic cells, with no surface, which were chosen from 10 for a low energy and a wide gap. First a learned NEP potential quenched them from the melt at a median of about 0.5 K/ps under 0.3 GPa, and the learned PET-MAD-S 1.6 annealed those. r²SCAN, in an earlier build of our DFT code, then aged each by keeping whichever of over 100 local disturbances lowered it, and r²SCAN+rVV10 relaxed it to zero stress. This case tried 5 of them, with their atoms relaxed again in VASP.", "check_against_measurements": "This case has no verdict of its own. r²SCAN+rVV10's medians, with zero-point energy, were compared with measurements by marks that were set beforehand. Plain, melt-quenched amorphous SiO₂ passes, against silica glass. For He, Ne, H₂, O₂, Ar and N₂ the barriers to diffusion are off by 0.11 eV (14%) on average, and the permeabilities, at 200 to 1,000 °C, by a factor of 5. With Kr too, the permeabilities' activation energies are off by 0.16 eV (19%). Ar's barriers are too high, and O₂'s and N₂'s too low. SiO₂ of ordinary density that was built by bond switching is too open: its permeabilities are about 30 times too high, and their activation energies just miss their mark of 25%. A looser set of four barriers to diffusion, whose real films may differ from these cells, is off by 44%, and misses its mark of 35%. He's in amorphous ZrSiO₄ is within 1%, and water's is too low by under 10% in SiO₂ and by about a quarter in porous SiCOH, but H₂'s in hydrogenated carbon is six times too high. Against membranes that probably have pores or defects, with no mark, the activation energies of He and H₂ in SiC:H are six to eight times too high, and in the most methylated SiCOH, He's is about 20% too high and CO₂'s a third of the measured one. So a deposited film may pass a gas far more easily than these cells do.", "known_errors": "These are of the barrier to permeation in r²SCAN+rVV10, with percentages of the values' mean size. A case's cells scatter by 0.42 eV (37%) on average, as a standard deviation, so a median of five is itself rough. In cells of 22 films, nearly all of light elements, eight k-points or single points in a second code (our DFT code) each moved it by under 0.01 eV (under 1%) on average. Relaxing at the final settings moved it by 0.02 eV (1%), mostly through one cell that fell by a fifth. In the learned potential, eight copies of the cell with one molecule lowered it by 0.04 eV (3%) on average, and by up to 0.12 eV, in the 20 that converged. A harder search from another seed gave the same value, to 0.03 eV, in 24 of 28 cells, a lower one in two, a higher one in one, and no path in one. ", "film_alone": {"atoms_in_a_cell": {"As": 42, "Se": 63}, "density_g_per_cm3": 4.41, "median_gap_at_Γ_eV": {"r²SCAN+rVV10": 1.4, "rev-vdW-DF2": 1.16, "PBE0-D3(BJ)": 2.58, "r²SCAN": 1.42}}, "definitions": "A cell's path is the lowest that was found on which the gas can go on without end, in any one direction, through the periodic film. A window is a narrow place between two voids, and a top is a maximum of the energy along a path. The barrier to permeation is the highest top's energy minus the free gas's, and is negative where the whole path lies below that. The barrier to diffusion is that top's energy minus the cell's lowest site's, for a gas that has come to equilibrium among the sites. The gas has to stay whole, with no new covalent bond, though it may bind to a metal's ion, and H₂O, NH₃, HF and H₂ to any cation. Nothing here includes pinholes, cracks, grain boundaries, pores wider than a cell or transport after a reaction, any of which can carry far more in a real film. The potential searched the windows, dropping any hop in which the gas reacts, and it alone shows that a path joins up. DFT converged those of its tops that could be the highest, and their rivals, and then relaxed to both sides of the highest. A ring is a loop of the film's bonds at that top. The gas is followed in straight lines from the top to the minima on both sides, and may cross the smallest ring well before or after the top, which counts only if that ring is still whole. A larger ring is also named if one was found around the gas at the top. A top's lowest vibration is taken for the one along the path, and is left out. The gas's vibrations are harmonic, with the film held. One whose force constant is negative or under 0.05 eV/Å² is listed as soft, and is raised to that wherever it's used. The film's strain energy is that of its atoms as they stand, with the gas taken away, minus the relaxed film's. Two of the film's atoms count as bonded up to 0.33 Å beyond their covalent radii's sum, but not a metal to a metal, Si or Ge, nor two cations that only share an edge. A bond is listed as broken or made only if their distance also changes by more than 0.5 Å.", "cells_with_a_value": 5, "doubts": ["Some of these results are doubtful; see the notes after them."], "median_barrier_to_permeation_eV": {"r²SCAN+rVV10": 0.25, "rev-vdW-DF2": 0.26, "PBE0-D3(BJ)": 0.2, "r²SCAN": 0.44}, "methods_with_dispersion_agree_on_that": {"on_the_sign": true, "spread_eV": 0.06, "as_a_percent_of_r²SCAN+rVV10's": 24}, "median_barrier_to_diffusion_eV": {"r²SCAN+rVV10": 0.84, "rev-vdW-DF2": 0.8, "PBE0-D3(BJ)": 0.76, "r²SCAN": 0.83}, "r²SCAN+rVV10's_medians_with_the_gas's_zero-point_energy_eV": {"permeation": 0.32, "diffusion": 0.83}, "rough_permeability": {"about": "By transition-state theory at each cell's highest top alone: (kT/h) × (q_top/q_gas) × exp(−E/kT) × L²/(3V) ÷ RT. E is the barrier to permeation with no zero-point energy, L the path's repeat and V the cell's volume. q_top is the partition function of the gas's vibrations there, less the lowest, and q_gas the free ideal gas's in a unit volume, both from the bottoms of their wells. Every method takes r²SCAN+rVV10's vibrations. For a dilute gas, the flux through a film is this times the difference in pressure, divided by the thickness. It leaves out other paths and tops, tunnelling, the film's own motion and any change in the film on heating. It's therefore uncertain by a power of ten at best, and by many where the barrier is high, the film is cold or the cells differ. At 25 °C the median cell's lowest site would be half full at about 1e3 Pa, above which the gas isn't dilute and this may not hold.", "median_log10_of_mol_per_m_s_Pa": {"25 °C": {"r²SCAN+rVV10": -20.7, "rev-vdW-DF2": -20.4, "PBE0-D3(BJ)": -20.0, "r²SCAN": -24.0}, "200 °C": {"r²SCAN+rVV10": -18.9, "rev-vdW-DF2": -18.5, "PBE0-D3(BJ)": -18.4, "r²SCAN": -20.9}, "400 °C": {"r²SCAN+rVV10": -17.8, "rev-vdW-DF2": -17.4, "PBE0-D3(BJ)": -17.5, "r²SCAN": -19.3}}, "r²SCAN+rVV10's_in_each_cell": {"25 °C": [-21.4, -23.3, -20.7, -17.0, -15.4], "200 °C": [-19.1, -20.4, -18.9, -16.2, -15.3], "400 °C": [-17.9, -18.9, -17.8, -15.8, -15.2]}}, "by_cell": {"cell 1": {"search": "The potential tried 93 windows and relaxed 119 hops among 155 sites, in 77,604 force calls. The path repeats after 14.4 Å. DFT was run at 10 of its 18 tops, and at 0 of rival paths.", "highest_top": {"energy_above_the_free_gas_eV": {"r²SCAN+rVV10": 0.31, "rev-vdW-DF2": 0.26, "PBE0-D3(BJ)": 0.29, "r²SCAN": 0.51}, "r²SCAN+rVV10": {"zero-point_energy_above_the_free_gas's_eV": 0.06, "gas's_wavenumbers_per_cm": [160, 220, 300, 370, 430, 1590, 3570, 3670], "gas's_bonds_Å": [0.974, 0.975], "nearest_contacts_Å": "H···Se 2.32, H···Se 2.49, O···Se 2.76, H···Se 3.07, H···As 3.10, O···As 3.12", "gas's_Bader_charge": -0.06, "from_its_centre_to_the_untouched_film's_nearest_atom_Å": 1.99, "film's_largest_move_Å": "Se 1.42", "film's_strain_energy_eV": 0.69, "film's_bonds_changed": "none", "gas's_atoms_from_its_centre_Å": "O 0.06 0.04 -0.02; H -0.80 0.02 -0.48; H -0.07 -0.58 0.73", "film's_atoms_within_4_Å_of_that_centre": "Se 0.92 1.60 -2.11; As 1.91 2.18 1.30; Se -0.78 -1.64 2.67; Se -2.83 -1.24 -1.15; Se 2.74 -0.06 1.84; As 0.76 -2.78 -1.84; As 1.11 -0.19 3.57; Se 0.33 2.06 3.16; Se 2.84 -1.59 -2.01; As -2.14 -3.28 -0.04"}}, "barrier_to_diffusion_eV": {"r²SCAN+rVV10": 0.84, "rev-vdW-DF2": 0.8, "PBE0-D3(BJ)": 0.84, "r²SCAN": 0.83}, "the_step_across_that_top_in_r²SCAN+rVV10": {"gas's_move_Å": 4.2, "film's_largest_move_Å": 1.1, "smallest_ring_found_that_the_gas_passes_through": "our search found none, but can miss a large one", "top_above_the_minima_on_its_two_sides,_at_the_relaxations'_settings_eV": [0.52, 0.24]}}, "cell 2": {"search": "The potential tried 70 windows and relaxed 111 hops among 151 sites, in 79,644 force calls. The path repeats after 14.4 Å. DFT was run at 5 of its 26 tops, and at 7 of rival paths.", "highest_top": {"energy_above_the_free_gas_eV": {"r²SCAN+rVV10": 0.4, "rev-vdW-DF2": 0.41, "PBE0-D3(BJ)": 0.43, "r²SCAN": 0.62}, "r²SCAN+rVV10": {"it_is": "a converged saddle", "zero-point_energy_above_the_free_gas's_eV": 0.07, "gas's_wavenumbers_per_cm": [210, 270, 350, 470, 580, 1550, 3360, 3670], "gas's_bonds_Å": [0.972, 0.985], "nearest_contacts_Å": "H···Se 2.15, H···Se 2.54, H···Se 2.56, O···Se 2.71, O···As 2.80, H···Se 2.91", "gas's_Bader_charge": -0.06, "from_its_centre_to_the_untouched_film's_nearest_atom_Å": 2.07, "film's_largest_move_Å": "Se 0.98", "film's_strain_energy_eV": 0.6, "film's_bonds_changed": "none", "gas's_atoms_from_its_centre_Å": "O 0.00 0.04 0.05; H 0.75 -0.18 -0.55; H -0.76 -0.48 -0.27", "film's_atoms_within_4_Å_of_that_centre": "Se 1.53 1.78 1.46; As -1.12 2.08 -1.50; Se -1.70 -0.28 2.48; Se -1.61 -0.10 -2.62; Se 2.29 -0.75 -1.93; As 0.64 0.20 3.04; Se -1.48 -2.93 -0.17; Se 2.00 -2.72 1.24; Se 0.95 2.60 -2.40; As 0.57 -0.51 -3.62; As -1.27 -2.66 2.27; As 2.03 -3.07 -1.18"}}, "barrier_to_diffusion_eV": {"r²SCAN+rVV10": 0.91, "rev-vdW-DF2": 0.88, "PBE0-D3(BJ)": 0.93, "r²SCAN": 0.94}, "the_step_across_that_top_in_r²SCAN+rVV10": {"gas's_move_Å": 3.7, "film's_largest_move_Å": 1.1, "smallest_ring_found_that_the_gas_passes_through": "our search found none, but can miss a large one", "top_above_the_minima_on_its_two_sides,_at_the_relaxations'_settings_eV": [0.39, 0.36]}}, "cell 3": {"search": "The potential tried 85 windows and relaxed 118 hops among 132 sites, in 80,069 force calls. The path repeats after 14.6 Å. DFT was run at 4 of its 24 tops, and at 5 of rival paths.", "highest_top": {"energy_above_the_free_gas_eV": {"r²SCAN+rVV10": 0.25, "rev-vdW-DF2": 0.3, "PBE0-D3(BJ)": 0.2, "r²SCAN": 0.44}, "r²SCAN+rVV10": {"it_is": "a converged saddle", "zero-point_energy_above_the_free_gas's_eV": 0.08, "gas's_wavenumbers_per_cm": [220, 250, 350, 520, 640, 1560, 3400, 3610], "gas's_bonds_Å": [0.976, 0.984], "nearest_contacts_Å": "H···Se 2.22, H···Se 2.44, O···As 2.59, O···Se 2.67, H···Se 3.05, O···Se 3.06", "gas's_Bader_charge": -0.02, "from_its_centre_to_the_untouched_film's_nearest_atom_Å": 2.18, "film's_largest_move_Å": "As 0.66", "film's_strain_energy_eV": 0.46, "film's_bonds_changed": "none", "gas's_atoms_from_its_centre_Å": "O -0.05 -0.04 0.02; H -0.12 0.92 -0.13; H 0.87 -0.28 -0.26", "film's_atoms_within_4_Å_of_that_centre": "As 0.36 0.43 2.54; Se -0.83 -1.87 -1.75; Se 2.78 0.26 -1.24; Se 0.05 2.64 1.60; Se -1.99 -0.15 2.39; Se -3.15 0.61 -0.32; Se 2.54 -2.69 1.03; As -1.53 -0.38 -3.51"}}, "barrier_to_diffusion_eV": {"r²SCAN+rVV10": 0.85, "rev-vdW-DF2": 0.86, "PBE0-D3(BJ)": 0.76, "r²SCAN": 0.83}, "the_step_across_that_top_in_r²SCAN+rVV10": {"gas's_move_Å": 5.6, "film's_largest_move_Å": 0.5, "smallest_ring_found_that_the_gas_passes_through": "our search found none, but can miss a large one", "top_above_the_minima_on_its_two_sides,_at_the_relaxations'_settings_eV": [0.54, 0.76]}}, "cell 4": {"search": "The potential tried 73 windows and relaxed 127 hops among 152 sites, in 71,819 force calls. The path repeats after 14.6 Å. DFT was run at 6 of its 17 tops, and at 2 of rival paths.", "highest_top": {"energy_above_the_free_gas_eV": {"r²SCAN+rVV10": 0.06, "rev-vdW-DF2": 0.03, "PBE0-D3(BJ)": 0.09, "r²SCAN": 0.27}, "r²SCAN+rVV10": {"it_is": "a converged saddle", "zero-point_energy_above_the_free_gas's_eV": 0.06, "gas's_wavenumbers_per_cm": [170, 170, 210, 340, 510, 1540, 3620, 3770], "gas's_bonds_Å": [0.97, 0.975], "nearest_contacts_Å": "H···Se 2.66, O···As 2.68, H···Se 2.68, O···As 2.86, H···Se 3.10, H···As 3.17", "gas's_Bader_charge": -0.03, "from_its_centre_to_the_untouched_film's_nearest_atom_Å": 2.43, "film's_largest_move_Å": "Se 0.69", "film's_strain_energy_eV": 0.33, "film's_bonds_changed": "none", "gas's_atoms_from_its_centre_Å": "O 0.05 -0.04 0.01; H -0.90 -0.26 0.00; H 0.09 0.92 -0.08", "film's_atoms_within_4_Å_of_that_centre": "As 0.46 -0.91 2.51; As 0.98 -0.46 -2.67; Se -2.16 2.18 0.58; Se 2.84 0.47 -1.44; As 2.99 -1.27 0.24; Se -2.44 -2.44 -0.25; Se 2.71 -0.01 2.29; Se -0.56 1.07 3.46; As 0.80 2.77 2.39"}}, "barrier_to_diffusion_eV": {"r²SCAN+rVV10": 0.71, "rev-vdW-DF2": 0.63, "PBE0-D3(BJ)": 0.7, "r²SCAN": 0.75}, "the_step_across_that_top_in_r²SCAN+rVV10": {"gas's_move_Å": 3.1, "film's_largest_move_Å": 1.5, "smallest_ring_found_that_the_gas_passes_through": "As₁₂Se₁₂", "top_above_the_minima_on_its_two_sides,_at_the_relaxations'_settings_eV": [0.08, 0.38]}}, "cell 5": {"search": "The potential tried 73 windows and relaxed 108 hops among 111 sites, in 67,954 force calls. The path repeats after 14.7 Å. DFT was run at 10 of its 19 tops, and at 4 of rival paths.", "highest_top": {"energy_above_the_free_gas_eV": {"r²SCAN+rVV10": -0.04, "rev-vdW-DF2": 0.02, "PBE0-D3(BJ)": -0.08, "r²SCAN": 0.14}, "r²SCAN+rVV10": {"it_is": "a converged saddle", "zero-point_energy_above_the_free_gas's_eV": 0.06, "gas's_wavenumbers_per_cm": [170, 220, 260, 330, 540, 1570, 3510, 3720], "gas's_bonds_Å": [0.971, 0.978], "nearest_contacts_Å": "H···Se 2.28, H···Se 2.66, H···Se 2.71, O···Se 2.81, H···As 3.23, H···Se 3.24", "gas's_Bader_charge": -0.05, "from_its_centre_to_the_untouched_film's_nearest_atom_Å": 2.18, "film's_largest_move_Å": "As 1.06", "film's_strain_energy_eV": 0.33, "film's_bonds_changed": "none", "gas's_atoms_from_its_centre_Å": "O -0.03 -0.05 -0.04; H 0.07 -0.05 0.93; H 0.43 0.77 -0.33", "film's_atoms_within_4_Å_of_that_centre": "Se -1.33 -2.53 0.15; Se -1.90 1.65 -1.41; Se 1.85 2.17 -1.43; Se 2.36 0.61 2.10; As 3.22 -0.74 0.26; As -2.15 -0.32 -2.83; Se 0.17 -0.67 -3.52; As 3.50 1.68 0.26; Se -1.83 0.13 3.55"}}, "barrier_to_diffusion_eV": {"r²SCAN+rVV10": 0.58, "rev-vdW-DF2": 0.59, "PBE0-D3(BJ)": 0.5, "r²SCAN": 0.57}, "the_step_across_that_top_in_r²SCAN+rVV10": {"gas's_move_Å": 2.8, "film's_largest_move_Å": 1.0, "smallest_ring_found_that_the_gas_passes_through": "our search found none, but can miss a large one", "top_above_the_minima_on_its_two_sides,_at_the_relaxations'_settings_eV": [0.09, 0.24]}}}, "notes_on_the_results": {"doubts": ["In cell 1, r²SCAN+rVV10 confirmed no saddle at 2 of the path's tops, and slid well aside and below the proposal there, so the value may be too low.", "The search in cell 1 stopped at its limit, so a lower path is more likely to have been missed there.", "In cell 2, r²SCAN+rVV10 confirmed no saddle at 1 of the path's tops, and slid well aside and below the proposal there, so the value may be too low.", "The search in cell 2 stopped at its limit, so a lower path is more likely to have been missed there.", "The search in cell 3 stopped at its limit, so a lower path is more likely to have been missed there.", "The search in cell 4 stopped at its limit, so a lower path is more likely to have been missed there."]}, "run_times": ["r²SCAN+rVV10 relaxation and vibrations of the free gas, in VASP (3 atoms): 507 s on 16 vCPUs (Intel Xeon).", "single points in r²SCAN+rVV10, then rev-vdW-DF2, then r²SCAN, then PBE0-D3(BJ), in VASP, 16 runs (3 to 108 atoms): 158 to 10,406 s each on 16 vCPUs (AMD EPYC, Intel Xeon).", "r²SCAN+rVV10 relaxation of the film alone, in VASP, 15 runs (105 atoms): 511 to 2,890 s each on 16 vCPUs (AMD EPYC, Intel Xeon).", "the search for sites and paths with the learned potential PET-MAD-S 1.6, 5 runs (108 atoms): 5,114 to 7,394 s each on 16 vCPUs (AMD EPYC, Intel Xeon).", "r²SCAN+rVV10 relaxation of the gas at a site, in VASP, 20 runs (108 atoms): 477 to 1,761 s each on 16 vCPUs (AMD EPYC, Intel Xeon).", "r²SCAN+rVV10 search for the saddle at a top, in VASP, 53 runs (108 atoms): 788 to 20,459 s each on 16 vCPUs (AMD EPYC, Intel Xeon).", "r²SCAN+rVV10 relaxations from both sides of the highest top, in VASP, 5 runs (108 atoms): 2,871 to 5,738 s each on 16 vCPUs (AMD EPYC, Intel Xeon).", "single points in r²SCAN+rVV10, in VASP, 10 runs (105 atoms): 711 to 1,558 s each on 16 vCPUs (AMD EPYC, Intel Xeon).", "r²SCAN+rVV10 vibrations of the gas in the held film, in VASP, 10 runs (108 atoms): 1,939 to 4,716 s each on 16 vCPUs (AMD EPYC, Intel Xeon)."]}